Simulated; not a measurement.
{"formula": "YFeF6", "space_group": "Fm-3m", "property": "orbital make-up of the electronic states", "method": {"name": "r²SCAN+U (U = 2.5 eV on Fe), with Löwdin's projections of the states", "program": "our DFT code", "known_error": "In our tests on eleven compounds of Cr to Ni, VASP's U, which acts on other orbitals than our DFT code's, gave the d states 1 to 9 points more of the valence edge, in one made the lowest empty state another band's, and moved the d states' centre up by up to 0.4 eV and the anion's p down by up to 0.6 in the five where those were compared, while another choice of orbitals often changes a share by 10 to 60% of itself."}, "notes": ["Our DFT code projects the states on free atoms' orbitals, made orthogonal by Löwdin's method, and our own script averages over energy, so counts and shares are approximate.", "A shell's centre is the mean energy of the middle 80% of its filled states, over all its element's atoms, and its marks are the means around their 10% and 90% points. Its count includes its share of the bonds, so a formally empty shell has one too.", "What a shell has below the lowest energy that is counted, as in the 2s bands of N, O and F, is left out, so its count can be short.", "Energies are from the valence-band top, and states are counted down to −12 eV. A shell may have gaps between its marks, so its centre is a mean and needn't be a level. Weight in a distant band can pull a mark far out, and the centre too.", "The U lowers the filled states of the shell that it acts on and raises the empty ones, so these figures depend on its size.", "The shares of the highest filled and the lowest empty state are means over any states that are degenerate with them. Those within 0.3 eV can differ, since a flatter band nearby can outweigh that state.", "The rest of the states lies in shells that aren't named, such as most elements' outer s, or in no orbital, as between the atoms. Most metals' empty p shells aren't projected on, so their neighbours' counts and shares take in part of that weight.", "The d shell of Y is wide enough to take in part of the neighbours' states, so its weight in the filled states can be too high.", "The remaining notes are on the crystal's structure and ground state.", "In our tests on five chlorides and bromides, the gap in r²SCAN with a U was up to 1.5 eV too narrow. We have tested no fluoride, whose gap may be several eV too narrow.", "r²SCAN+U can choose the wrong magnetic order, or give one to a crystal that really has none."], "values": {"filled_shells": {"Y 4d": {"electrons_per_atom": 0.9, "centre_eV": -2.13, "lower_mark_eV": -3.9, "upper_mark_eV": -1.0}, "Fe 3d": {"electrons_per_atom": 5.5, "centre_eV": -4.63, "lower_mark_eV": -5.9, "upper_mark_eV": -0.7}, "F 2p": {"electrons_per_atom": 5.6, "centre_eV": -1.62, "lower_mark_eV": -3.4, "upper_mark_eV": -0.6}}, "shares_within_0.3_eV_of_the_valence_band_top_percent": {"F 2p": 67, "Fe 3d": 27, "Y 4d": 2, "the rest": 4}, "shares_within_0.3_eV_of_the_conduction_band_bottom_percent": {"Fe 3d": 92, "F 2p": 7, "Y 4d": 1}, "shares_of_the_highest_filled_state_percent": {"F 2p": 69, "Fe 3d": 27, "the rest": 4}, "shares_of_the_lowest_empty_state_percent": {"Fe 3d": 92, "F 2p": 6, "Y 4d": 2, "the rest": 1}}, "structure": {"cell": {"a": 8.215}, "sites": [["Y", "4a", 0, 0, 0], ["Fe", "4b", 0.5, 0.5, 0.5], ["F", "24e", 0.2644, 0, 0]], "relaxed_in": "r²SCAN+U (U = 2.5 eV on Fe)", "starting_structure": "a calculated one from the Alexandria database"}, "ground_state": {"method": "r²SCAN+U", "program": "our DFT code", "energy_above_hull_meV_per_atom": 59, "magnetic_order": "antiferromagnetic"}, "run_times": {"this_property": ["Our DFT code, r²SCAN+U single point with density of states (16 atoms, 5×5×5 k-mesh, 11×11×11 k-mesh for the density of states, spin-polarised): 43 s on 16 vCPUs (AMD EPYC)."]}}